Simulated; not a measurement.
{"formula": "Y2Pt5Ga", "space_group": "I4mm", "property": "Bader charges", "method": {"name": "r²SCAN, with Bader's analysis of the density", "program": "our DFT code", "known_error": "In our tests on over 100 crystals, our DFT code's and VASP's mean charges of an element differed by 0.01 e in the median, and by about 0.3 e at most, in perchlorates, where our DFT code's match a calculation with all the electrons."}, "notes": ["Sites are numbered by element in the order of the structure's list, and are given only where an element's atoms differ by 0.05 e or more.", "A Bader charge is not an oxidation state: in a salt it's usually smaller, and in an alloy it also counts how the atoms share the space.", "Our own script averages the atoms' charges, and gives any maximum of the density on a bond between two like atoms of a non-metal or metalloid to those atoms.", "Electrons between the atoms, as in an electride, count as an atom's unless the density has a maximum there.", "The values leave out spin–orbit coupling."], "structure": {"cell": {"a": 5.867, "c": 8.314}, "sites": [["Y", "4b", 0, 0.5, 0], ["Pt", "2a", 0, 0, 0.0019], ["Pt", "8c", 0.2392, 0.2392, 0.2557], ["Ga", "2a", 0, 0, 0.5986]], "relaxed_in": "r²SCAN", "starting_structure": "a calculated one from the Alexandria database"}, "values": {"mean_charges_e": {"Y": 1.82, "Pt": -0.79, "Ga": 0.3}, "charges_of_unlike_sites_e": {"Pt1": -0.66, "Pt2": -0.82}, "mean_basin_volumes_Å3": {"Y": 12.9, "Pt": 20.5, "Ga": 14.9}}, "ground_state": {"method": "r²SCAN", "program": "our DFT code", "energy_above_hull_meV_per_atom": 106, "magnetic_order": "none"}, "run_times": {"this_property": ["Our DFT code, r²SCAN single point with Bader charges (8 atoms, 600 k-points): 34 s on 4 vCPUs (Intel Xeon)."]}}